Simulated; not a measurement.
{"property": "adsorption energy beyond DFT", "adsorbate": "MoOCl4", "adsorbate_name": "tetrachlorooxomolybdenum", "adsorbate_formula": "Cl4MoO", "surface": "α-quartz SiO₂(0001) with 9.7 geminal silanols per nm²", "series": ["Adsorption of compounds of Mo on α-quartz SiO₂(0001) with 9.7 geminal silanols per nm², changing the ligands", "Adsorption of MoOCl4 on hydroxylated SiO₂, changing its form and face"], "definition": "The energy of the slab with one adsorbate, less those of the relaxed clean slab and the free adsorbate, so that a negative one means binding. It has no zero-point, thermal or spin–orbit term.", "slab": "The slab was cut from the bulk crystal, with five planes of Si. Its lowest layers are held at the bulk's places, and their cut bonds are capped with OH. Its top was annealed with the learned potential PET-MAD-S 1.6, and r²SCAN+rVV10 then chose among several forms. Its cell has 35 Si, 84 O and 28 H, and one adsorbate on one side, which is 0.70 per nm².", "structures": "A value beyond DFT is from single points on r²SCAN+rVV10's lattice and structures, and not at its own minimum. The structure with the adsorbate is the lowest found in which it stays whole, from poses that learned potentials proposed. Its Mo is bonded to 1 O of the surface. It accepts 1 hydrogen bond.", "methods": {"RPA": "Exact exchange and the RPA's correlation on PBEsol's orbitals, with PAW, cutoffs of 570 eV for the orbitals and 200 eV for the response, and the DFT code's own corrections for that cutoff and for the mesh. It takes the whole slab, without spin, in a cell 24 Å high, with the Γ point, and the free adsorbate in a box. rSE adds renormalised single excitations.", "CCSD(T)-corrected": "The slab's value in RPA+rSE, plus CCSD(T)'s less RPA+rSE's on the slab's atoms that lie round the adsorbate, which are cut alike from the clean slab. With H on their 11 cut bonds they make a cluster of 5 separate pieces, H4O3Si, H4O2Si, 2 × H4OSi and H2O. CCSD(T) is MP2, extrapolated from triple- and quadruple-zeta sets with half of the counterpoise correction, plus its difference from MP2 in the smaller set, with frozen cores, frozen natural orbitals and a tolerance of 1 meV. The sets are correlation-consistent, with diffuse functions on Cl and O, and core–valence ones on Mo, with a pseudopotential past Ni. The cluster's RPA is extrapolated like its MP2, and its functionals take the larger set.", "the functionals": "Plane-wave PAW DFT, with a dipole correction and Gaussian smearing of 0.01 eV, extrapolated to none. r²SCAN+rVV10 relaxed the slabs at a cutoff of 570 eV with the Γ point. rev-vdW-DF2, RPBE-D3, HSE06-D3 and ωB97M-V are self-consistent single points on those structures, at 510 eV (570 for ωB97M-V). D3 is the dftd3 library's, with zero damping for RPBE and Becke–Johnson damping for HSE06. The free adsorbate is in a box, at Γ. The DFT code's cutoffs are the middle of a smooth edge, and its single points have its search for lower electronic states. The slab's runs have no spin, and that with the adsorbate was tested for a magnetic state."}, "known_errors": {"beyond DFT": "This sort of face and adsorbate is unchecked against measurements. Against 14 measured energies of small molecules on hydroxylated silica, CCSD(T)-corrected erred by 0.43 eV (79%) on average, nearly all by binding too strongly, which missed our marks; r²SCAN+rVV10 erred by 0.51 eV (95%) in the same cases. All but one set a powder against the best site of one patch of glass, which is a hollow or a strained Si. In tests of convergence alone, a finer mesh or a higher response cutoff moved the RPA by 0.01 eV (1%) on average. A larger cluster moved the corrected value by 0.01 eV (1%). It also keeps the difference between RPA+rSE in plane waves and in Gaussians, which was 0.02 eV (2%) on average and 0.09 eV at most.", "the functionals": "Against 14 measured energies of small molecules on hydroxylated silica, r²SCAN+rVV10 failed our check. It missed them by 0.51 eV on average (95% of their mean), mostly binding too strongly, and changes between like cases by 0.30 eV (326%). The other methods' errors in the energies were 83% in rev-vdW-DF2, 78% in RPBE-D3, 101% in HSE06-D3 and 93% in ωB97M-V. All but one of those cases set a powder against the best site of a small patch of glass, which has deep hollows and strained Si. They leave out additions across a Si–O bond, by a rule made after the first results. On quartz, the one crystal, r²SCAN+rVV10's error was 5%. None of those adsorbates had Cl or Mo. In 76 adsorptions of molecules on silicon and, less often, its oxide and nitride, mostly weak ones, the mean differences from our values corrected to CCSD(T) were 8% (0.05 eV) for r²SCAN+rVV10, 10% for rev-vdW-DF2, 12% for ωB97M-V, 15% for RPBE-D3 and 17% for HSE06-D3. In 70 random cases, two searches that were at least as thorough as this one differed by over 0.05 eV in five (by up to 1.2 eV, or about 50%), and in a sixth only one of them found a minimum with the molecule whole. So a lower structure is missed in a few per cent or more. In 25 cases, 1.3 to 2 times the area moved the energy by 0.02 eV on average (1%), and 0.19 at most. In 27 cases on nine crystalline faces, a slab half as thick again moved it by 0.01 eV on average (1%) and 0.08 at most, but on rutile TiO₂(110) the thickness moved it by up to 0.3 eV (12%)."}, "adsorption_energy_eV": {"CCSD(T)-corrected": -0.74, "RPA+rSE": -0.83, "RPA": -0.61, "r²SCAN+rVV10": -0.8, "rev-vdW-DF2": -0.61, "RPBE-D3": -0.61, "HSE06-D3": -0.81, "ωB97M-V": -0.84}, "agreement": "All the methods agree on the sign.", "by_how_much_each_binds_more_than_that_CCSD(T)_value_percent": {"RPA+rSE": 12, "RPA": -18, "r²SCAN+rVV10": 8, "rev-vdW-DF2": -18, "RPBE-D3": -18, "HSE06-D3": 9, "ωB97M-V": 14}, "parts_of_RPA+rSE_eV": {"without_correlation": 0.5, "RPA_correlation": -1.11, "single_excitations": -0.22}, "the_cluster": {"adsorption_energy_on_it_alone_eV": {"r²SCAN+rVV10": -0.67, "ωB97M-V": -0.67, "Hartree–Fock": 0.1, "MP2": -0.77, "RPA": -0.52, "RPA+rSE": -0.74, "CCSD(T)": -0.65}, "the_slab's_CCSD(T)_value_with_r²SCAN+rVV10_in_place_of_RPA+rSE_eV": -0.78, "whole_counterpoise_correction_of_extrapolated_MP2_eV": 0.028, "largest_T1_diagnostic": 0.026, "structure": {"about": "In Å, with z along the outward normal. The cluster's last 11 H are its caps.", "adsorbate": ["Mo 0.00 0.00 0.00", "O 0.09 0.29 1.62", "Cl -1.98 -1.15 -0.11", "Cl 1.11 -2.00 -0.09", "Cl -1.19 1.95 -0.56", "Cl 1.94 1.05 -0.70"], "cluster": ["O 1.93 0.39 -4.12", "Si 0.80 -0.68 -3.69", "Si -0.18 4.28 -3.68", "Si 4.44 2.64 -3.64", "Si -3.80 1.04 -3.69", "O 0.81 -4.47 -2.64", "O -0.20 -0.20 -2.46", "O 3.53 3.56 -2.64", "H -0.15 -4.63 -2.64", "H -1.16 -0.16 -2.69", "H 2.58 3.36 -2.63", "O 1.68 -1.94 -3.20", "O 0.55 3.00 -2.99", "O 5.17 1.39 -2.92", "O -3.04 -0.23 -3.05", "H 1.26 -2.76 -2.85", "H 0.07 2.51 -2.32", "H 4.77 0.53 -2.73", "H -3.46 -1.08 -2.80", "H 2.23 0.86 -4.90", "H -0.09 -0.86 -4.86", "H -1.01 3.96 -4.87", "H 0.98 5.09 -4.14", "H -1.01 5.07 -2.74", "H 3.58 2.30 -4.81", "H 5.58 3.46 -4.11", "H -4.66 0.74 -4.86", "H -2.67 1.89 -4.13", "H -4.63 1.82 -2.73", "H 1.34 -4.99 -3.25"]}}, "run_times": ["r²SCAN+rVV10 and ωB97M-V on capped clusters or the free adsorbate, in a quadruple-zeta basis, in the DFT code (36 atoms): 12 s on one H100.", "r²SCAN+rVV10 and ωB97M-V on capped clusters or the free adsorbate, in a quadruple-zeta basis, in the DFT code (6 atoms): 15 s on 16 vCPUs (AMD EPYC).", "MP2 on capped clusters or the adsorbate, in triple- and quadruple-zeta bases, in the DFT code (36 atoms): 117 s on one H100.", "MP2 on capped clusters or the adsorbate, in triple- and quadruple-zeta bases, in the DFT code (6 atoms): 14 s on 16 vCPUs (AMD EPYC).", "the RPA on PBEsol's orbitals, for capped clusters or the adsorbate, in triple- and quadruple-zeta bases, in the DFT code (36 atoms): 88 s on one H100.", "the RPA on PBEsol's orbitals, for capped clusters or the adsorbate, in triple- and quadruple-zeta bases, in the DFT code (6 atoms): 14 s on 16 vCPUs (AMD EPYC).", "CCSD(T) on capped clusters or the free adsorbate, in a triple-zeta basis, in the DFT code (36 atoms): 35 s on one H100.", "CCSD(T) on capped clusters or the free adsorbate, in a triple-zeta basis, in the DFT code (6 atoms): 33 s on 16 vCPUs (AMD EPYC).", "the RPA on PBEsol's orbitals, in the DFT code, 2 runs (147 to 153 atoms): 77 to 87 s each on one H100.", "the RPA on PBEsol's orbitals, for the free adsorbate, in the DFT code (6 atoms): 27 s on one H200."]}